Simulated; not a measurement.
{"formula": "Co4RhIr", "space_group": "Immm", "property": "magnetic ground state among collinear orders", "method": {"name": "r²SCAN", "program": "dft", "known_error": "On metals of V to Ni other than oxides and halides in our tests, it told rightly whether a magnet has a net moment or is an antiferromagnet in 82 of 96, made strong magnets' net moments 14% too large on average, and gave moments to 13 of 22 that have no magnetic order. Its competing phases and elements may have used any of our builds. Put on one zero, their energies agreed within 0.13 meV per atom in nine of ten, but about one magnetic run in fifty ended in another state."}, "notes": ["The moments are spins alone, and a site's is that within a sphere whose radius is about 0.4 of its atom's shortest bond.", "The values with spin–orbit coupling rest on a further run, with no atom moved and the spins started along c. All the others leave it out.", "Moments that are too large can reverse the polarisation's sign, as they do in iron.", "r²SCAN puts the magnetic metals Cr, Fe and Co too low in energy beside many of their compounds, so one that has been made can seem unstable, most of all where that element is among its competing phases.", "In our tests r²SCAN made most magnetic metals' net moments too large, a few by over half. A weak moment can be several times too large, and even a large one may not be real.", "The magnetic orders were compared without spin–orbit coupling, which is strong on Rh and Ir, and can change which is lowest."], "caution": "Some of these results are doubtful; see the notes after them.", "structure": {"cell": {"a": 4.045, "b": 5.149, "c": 7.002}, "sites": [["Co", "8l", 0, 0.2493, 0.3333], ["Rh", "2a", 0, 0, 0], ["Ir", "2d", 0.5, 0, 0.5]], "relaxed_in": "r²SCAN", "starting_structure": "a calculated one from the Alexandria database"}, "values": {"magnetic_order": "ferromagnetic", "kind_of_order_is_decided_in_this_method": true, "net_moment_μB_per_formula_unit": 9.48, "magnetisation_T": 1.51, "site_moments_μB": {"Co": 2.1, "Rh": 0.85, "Ir": 0.78}, "spin_polarisation_at_fermi_level_percent": -35, "with_spin_orbit": {"sizes_of_spin_moments_μB": {"Co": 2.09, "Rh": 0.82, "Ir": 0.74}, "net_spin_moment_μB_per_formula_unit": 9.36}, "without_it_on_the_same_k_points": {"sizes_of_spin_moments_μB": {"Co": 2.09, "Rh": 0.83, "Ir": 0.77}, "net_spin_moment_μB_per_formula_unit": 9.43}, "list_of_orders": [{"order": "parallel spins", "energy_meV_per_magnetic_atom": 0}, {"order": "spins opposed in none of the Co–Co pairs at 2.33 Å and all at 2.57 Å (no moment on Rh and no moment on Ir)", "energy_meV_per_magnetic_atom": 147}, {"order": "spins opposed in 1/3 of the Co–Co pairs at 2.33 Å and none at 2.57 Å (0.3 μB on Rh and 0.3 μB on Ir)", "energy_meV_per_magnetic_atom": 211}, {"order": "spins opposed in 2/3 of the Co–Co pairs at 2.33 Å and all at 2.57 Å (no moment on Rh and no moment on Ir)", "energy_meV_per_magnetic_atom": 323}, {"order": "spins opposed in all of the Co–Co pairs at 2.33 Å and none at 2.57 Å (no moment on Rh and 0.1 μB on Ir)", "energy_meV_per_magnetic_atom": 375}]}, "ground_state": {"method": "r²SCAN", "program": "dft", "energy_above_hull_meV_per_atom": 40}, "notes_on_the_results": {"notes": ["By their coarse meshes of k-points, the list's energies can be several meV off.", "The polarisation is averaged over about 0.1 eV, and is negative since it favours the minority spin.", "This is the lowest state found from 19 collinear starts. The list's distances and energies, per Co, are from rougher runs with fewer k-points, on the structure relaxed from parallel spins. With the two compared states relaxed and with the full k-points, the best other state lies 146 meV per Co higher. The list leaves out further states, from +341 up."]}}